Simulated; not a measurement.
{"formula": "Cs2Zn3AcF12", "space_group": "R-3m", "property": "magnetic ground state among collinear orders", "method": {"name": "r²SCAN", "program": "dft", "known_error": "On oxides and halides that come out as metals without a U in our tests, it told rightly whether a magnet has a net moment or is an antiferromagnet in 25 of 44, and gave moments to 32 of 38 that have no magnetic order."}, "notes": ["The moments are spins alone, and a site's is that within a sphere whose radius is about 0.4 of its atom's shortest bond.", "A label such as F1 counts that element's sites, in the structure's order.", "The values with spin–orbit coupling rest on a further run, with no atom moved and the spins started along c. All the others leave it out.", "Without a U, r²SCAN can turn an insulating oxide or halide with moments into a metal.", "r²SCAN can give a metal moments that are too large, or that the real one lacks, and can choose the wrong order."], "caution": "Some of these results are doubtful; see the notes after them.", "values": {"magnetic_order": "ferromagnetic", "kind_of_order_is_decided_in_this_method": false, "net_moment_μB_per_formula_unit": 1.0, "magnetisation_T": 0.04, "site_moments_μB": {"Zn": 0.12, "F1": 0.07, "F2": 0.04}, "spin_polarisation_at_fermi_level_percent": -99, "whole_band_gap_of_the_insulating_spin_eV": 6.16, "with_spin_orbit": {"net_spin_moment_μB_per_formula_unit": 1.0}, "without_it_on_the_same_k_points": {"net_spin_moment_μB_per_formula_unit": 1.0}, "list_of_orders": [{"order": "parallel spins", "energy_meV_per_magnetic_atom": 0}, {"order": "no moments", "energy_meV_per_magnetic_atom": 18.0}]}, "structure": {"cell": {"a": 7.636, "c": 17.356}, "sites": [["Cs", "6c", 0, 0, 0.3931], ["Zn", "9d", 0.5, 0, 0.5], ["Ac", "3a", 0, 0, 0], ["F", "18h", 0.1217, 0.8783, 0.1491], ["F", "18h", 0.1579, 0.8421, 0.7207]], "relaxed_in": "r²SCAN", "starting_structure": "a calculated one from the Alexandria database"}, "ground_state": {"method": "r²SCAN", "program": "dft", "energy_above_hull_meV_per_atom": 41}, "notes_on_the_results": {"notes": ["By their coarse meshes of k-points, the list's energies can be several meV off.", "The polarisation is averaged over about 0.1 eV, and is negative since it favours the minority spin.", "The magnetic order is undecided, since a rougher run with opposed spins, which are slight within the atomic spheres, ended near or below parallel spins and wasn't followed up. The values are for the lowest of the other states. The pairs that F bridges at over 140° are Zn–F–Zn at 3.82 Å (146°).", "No state is clearly lower than this one, of those found from seven collinear starts. The list's distances and energies, per Zn, are from rougher runs with fewer k-points, on the structure relaxed from parallel spins. With the two compared states relaxed and with the full k-points, the best other state lies 17.1 meV per Zn higher. One rougher run, whose opposed spins are slight within the atomic spheres, ended 0.3 meV per Zn above parallel spins, and isn't counted among the other states. So parallel spins may lead by less or not at all.", "The ground state's Fermi level lies about 0.3 eV below a gap of about 5.8 eV, with 1 hole between them for every 18 atoms. It is a half-metal, with its gap in the majority spin."]}}